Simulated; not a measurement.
{"formula": "YAuSe2", "space_group": "Ama2", "property": "band gap", "method": {"name": "HSE06, without phonons or spin–orbit coupling, but for the values that name the coupling", "program": "dft", "known_error": "In our tests on 150 semiconductors to which it gave 1 to 4 eV, HSE06 missed the measured gap by 0.3 eV on average, and was up to about 1 eV too narrow in ionic ones."}, "notes": ["HSE06's band edges were sought on its k-mesh, at points where the ground state's bands lie at or near their edges, and where its own levels pointed to a narrower gap. So a place that symmetry doesn't fix is usually taken from those bands, and is only rough.", "The change that spin–orbit coupling makes to the gap is from HSE06 made self-consistent with it.", "In our tests on 16 gaps under 4 eV, HSE06 with the coupling was 0.2 eV narrower than measured on average, and it can be 1 eV narrower in an ionic crystal.", "Coordinates of k are in the reciprocal axes of the conventional cell."], "caution": "The crystal's structure or ground state is in some doubt; see the notes after the results.", "structure": {"cell": {"a": 7.841, "b": 3.906, "c": 12.491}, "sites": [["Y", "4b", 0.25, 0.0133, 0], ["Au", "4a", 0, 0, 0.1959], ["Se", "4a", 0, 0, 0.4241], ["Se", "4b", 0.25, 0.1046, 0.6847]], "relaxed_in": "r²SCAN", "starting_structure": "a calculated one from the Alexandria database"}, "values": {"band_gap_eV": 1.55, "gap_type": "indirect", "valence_top_at": "zone-boundary point k = (0, 0, 1)", "conduction_bottom_at": "zone-boundary point k = (0.5, 0.5, 0.5)", "least_direct_gap_eV": 1.61, "least_direct_gap_at": "near k = (0, 0.09, 1)", "band_gap_with_spin_orbit_eV": 1.47, "least_direct_gap_with_spin_orbit_eV": 1.57}, "ground_state": {"method": "r²SCAN", "program": "dft", "energy_above_hull_meV_per_atom": 88, "band_gap_eV": 1.14, "band_gap_with_spin_orbit_eV": 1.05, "magnetic_order": "none"}, "notes_on_the_results": {"notes": ["The remaining notes are on the crystal's structure and ground state.", "Another structure of this formula, one built by analogy with a form of YAgSe₂, in space group Pnma, lies 32 meV per atom below the crystal."]}, "run_times": {"this_property": ["HSE06 single point with band energies (8 atoms, 96 k-points, bands at 5 k-points): 24 s on 16 vCPUs (AMD EPYC).", "HSE06 single point with band energies (8 atoms, 36 k-points, bands at 4 k-points): 47 s on 16 vCPUs (Intel Xeon).", "HSE06+SOC single point with band energies (8 atoms, 36 k-points, bands at 4 k-points): 5.2 min on 16 vCPUs (Intel Xeon).", "Together these used 1.7 vCPU-hours."]}}